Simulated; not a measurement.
{"formula": "ZrSeS", "space_group": "P3m1", "property": "relaxed structure and ground state", "method": {"name": "PBEsol", "program": "VASP 6.6.1", "in_general": "The crystal is relaxed with density functional theory in VASP, a plane-wave PAW code, using PBEsol, a GGA functional, with spin. DFT starts from a learned potential's guess (PET-MAD or PET-OMat) where that lies near the starting structure, and from the starting structure too where the guess goes far. A few collinear magnetic orders are tried wherever a moment survives, and the relaxation keeps the starting symmetry unless such an order lowers it. All this is at 0 K, for perfectly ordered crystals, without zero-point energy, spin–orbit coupling, a Hubbard U or long-range dispersion forces. VASP gives the energies, forces and stresses, and our own optimiser moves the atoms and the cell, with the stress corrected for the finite cutoff.", "caveats": ["Real crystals have S and Se mixed at random. This is an ordered model, with S on one side of each layer and Se on the other."]}, "values": {"volume_Å3_per_atom": 23.57, "density_g_per_cm3": 4.75, "formation_energy_eV_per_atom": -1.459, "band_gap_eV": 0.38, "least_direct_gap_eV": 1.16, "magnetic_order": "none"}, "structure": {"cell": {"a": 3.682, "c": 6.025}, "sites": [["Zr", "1a", 0, 0, 0], ["Se", "1b", "1/3", "2/3", 0.2718], ["S", "1c", "2/3", "1/3", 0.768]], "relaxed_in": "PBEsol", "starting_structure": "a calculated one from the Materials Project", "before_relaxation": {"space_group": "P3m1", "cell": {"a": 3.75, "c": 6.235}, "sites": [["Zr", "1a", 0, 0, 0], ["Se", "1b", "1/3", "2/3", 0.2591], ["S", "1c", "2/3", "1/3", 0.7784]]}}, "notes_on_the_results": {"notes": ["Relaxed ZrSeS: space group P3m1, 3 atoms in the primitive cell, 23.57 Å³ per atom, 4.75 g/cm³", "Neighbours: Zr has 3 S at 2.54 Å and 3 Se at 2.68 Å [ZrS₃Se₃ octahedron, angles 87 to 93°]. Se has 3 Zr at 2.68 Å. S has 3 Zr at 2.54 Å. The shortest Zr–Zr distance is 3.68 Å.", "The strongest bonds, judged by their lengths, form layers, and the shortest contact between those is Se–S at 3.67 Å.", "Formation energy: −1.459 eV per atom, from hcp Zr (space group P6_3/mmc), trigonal Se (space group P3_121) and orthorhombic S₈ (space group Fddd).", "Magnetism: no moments survive from a start with parallel spins.", "Band gap (PBEsol): 0.38 eV, indirect, from Γ to L. The least direct gap is 1.16 eV, at Γ."]}, "run_times": {"this_calculation": ["VASP, PBEsol single point, 2 runs (3 atoms): 12 s (75 k-points, spin-polarised, light settings) and 13 s (384 k-points) on 16 vCPUs.", "The learned potential PET-OMat, finite-difference Hessian to precondition DFT's relaxation, 2 runs (3 atoms): 8 to 9 s each on 4 vCPUs (AMD EPYC).", "VASP, PBEsol relaxation, 2 runs (3 atoms): 31 s (320 k-points, 3 steps) and 42 s (144 k-points, 6 steps) on 16 vCPUs (Intel Xeon).", "VASP, PBEsol single point with band energies (3 atoms, 320 k-points, bands at 211 k-points): 23 s on 16 vCPUs (Intel Xeon).", "Together these used 33 vCPU-minutes."]}}